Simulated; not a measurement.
{"formula": "BaCu2Zn2", "space_group": "C2/c", "property": "Bader charges", "method": {"name": "r²SCAN, with Bader's analysis of the density", "program": "our DFT code", "known_error": "In our tests on over 100 crystals, our DFT code's and VASP's mean charges of an element differed by 0.01 e in the median, and by about 0.3 e at most, in perchlorates, where our DFT code's match a calculation with all the electrons."}, "notes": ["A Bader charge is not an oxidation state: in a salt it's usually smaller, and in an alloy it also counts how the atoms share the space.", "Our own script averages the atoms' charges, and gives any maximum of the density on a bond between two like atoms of a non-metal or metalloid to those atoms.", "Electrons between the atoms, as in an electride, count as an atom's unless the density has a maximum there."], "structure": {"cell": {"a": 11.642, "b": 6.438, "c": 7.621, "beta": 131.97}, "sites": [["Ba", "4e", 0, 0.129, 0.25], ["Cu", "8f", 0.0872, 0.4039, 0.9869], ["Zn", "8f", 0.1955, 0.3378, 0.8016]], "relaxed_in": "r²SCAN", "starting_structure": "a calculated one from the Alexandria database"}, "values": {"mean_charges_e": {"Ba": 1.24, "Cu": -0.43, "Zn": -0.19}, "mean_basin_volumes_Å3": {"Ba": 28.4, "Cu": 18.4, "Zn": 20.4}}, "ground_state": {"method": "r²SCAN", "program": "our DFT code", "energy_above_hull_meV_per_atom": 50, "magnetic_order": "none"}, "run_times": {"this_property": ["Our DFT code, r²SCAN single point with Bader charges (10 atoms, 448 k-points): 21 s on 16 vCPUs (AMD EPYC)."]}}